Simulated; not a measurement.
{"formula": "CaSiAs2", "space_group": "C2/c", "property": "relaxed structure and formation energy", "method": {"name": "r²SCAN", "program": "dft", "known_error": "On compounds other than oxides and halides in our tests, it missed measured formation enthalpies by 0.06 eV per atom and volumes by 1.6% on average. Its competing phases and elements may have used any of our builds. Put on one zero, their energies agreed within 0.13 meV per atom in nine of ten, but about one magnetic run in fifty ended in another state."}, "notes": ["A learned potential took the relaxation's first steps, and DFT finished it. No distortion of lower symmetry was looked for, except any that an order of spins or orbitals brings, so the crystal may be unstable against one.", "The hull is built from a list of measured and predicted phases of these elements, in the same method. Most of those were relaxed by a learned potential and then loosely by DFT, which in a few left the potential's cell as it was.", "A label such as Ca1 counts that element's sites, in the structure's order.", "The formation energy is relative to fcc Ca, diamond Si and black As (not its usual form).", "The gap in r²SCAN is typically 20 to 30% too narrow, by our tests."], "values": {"formation_energy_eV_per_atom": -0.702, "energy_above_hull_meV_per_atom": 68, "cohesive_energy_eV_per_atom": 3.82, "band_gap_eV": 1.25, "gap_is_direct": true, "least_direct_gap_eV": 1.25, "density_g_per_cm3": 3.81, "volume_Å3_per_atom": 23.76, "magnetic_order": "none", "dimensions_of_bonding": 3, "is_polar": false, "nearest_neighbours_Å": {"Si–As": 2.33, "Ca–As": 2.95}, "neighbours": {"Ca1 and Ca2": "7 As at 2.95 to 3.51 Å", "Si1 and Si2": "4 As at 2.33 to 2.38 Å [SiAs₄ tetrahedron, angles 98 to 119°]", "As1, As2 and As5": "2 Si at 2.33 to 2.38 Å (98 to 108° apart) and 4 Ca at 2.96 to 3.51 Å", "As3 and As4": "2 Si at 2.36 Å (104 to 106° apart) and 3 Ca at 2.95 to 3.18 Å"}, "shortest_distances_of_other_pairs_Å": {"Ca–Si": 3.39, "Si–Si": 3.6, "Ca–Ca": 3.79}, "lowest_mixture_of_other_formulas": [{"formula": "Ca3Si2As4", "space_group": "P2_1/c", "share_of_atoms": 0.75, "formation_energy_eV_per_atom": -0.988, "structure_is_from": "the Materials Project"}, {"formula": "SiAs2", "space_group": "Pbam", "share_of_atoms": 0.25, "formation_energy_eV_per_atom": -0.113, "structure_is_from": "the Materials Project"}], "energy_above_that_mixture_meV_per_atom": 68}, "structure": {"cell": {"a": 10.683, "b": 10.472, "c": 13.838, "beta": 100.83}, "sites": [["Ca", "8f", 0.0079, 0.1664, 0.3897], ["Ca", "8f", 0.2033, 0.4594, 0.1249], ["Si", "8f", 0.1021, 0.1865, 0.6535], ["Si", "8f", 0.1417, 0.4381, 0.8439], ["As", "4e", 0, 0.4126, 0.25], ["As", "4e", 0, 0.9448, 0.25], ["As", "8f", 0.0178, 0.3415, 0.9482], ["As", "8f", 0.1852, 0.0389, 0.5528], ["As", "8f", 0.2413, 0.1964, 0.2433]], "relaxed_in": "r²SCAN", "before_relaxation": {"source": "a calculated one from the Alexandria database", "space_group": "C2/c", "cell": {"a": 10.765, "b": 10.55, "c": 13.894, "beta": 100.65}, "sites": [["Ca", "8f", 0.0091, 0.1675, 0.3905], ["Ca", "8f", 0.2068, 0.457, 0.1271], ["Si", "8f", 0.1022, 0.1874, 0.6526], ["Si", "8f", 0.1407, 0.4392, 0.8437], ["As", "4e", 0, 0.4088, 0.25], ["As", "4e", 0, 0.9448, 0.25], ["As", "8f", 0.0125, 0.3481, 0.949], ["As", "8f", 0.1823, 0.0347, 0.5524], ["As", "8f", 0.24, 0.196, 0.243]]}}, "notes_on_the_results": {"notes": ["Through its 7 As, Ca1 shares faces with 3 Ca, edges with 3 Ca and 3 Si, and corners with 2 Ca and 8 Si. Through its 7 As, Ca2 shares faces with 2 Ca, edges with 3 Ca and 5 Si, and corners with 6 Ca and 4 Si. Through its 4 As, each Si shares edges with 4 Ca, and corners with 6 Ca and 4 Si (Si–As–Si 98 to 108°).", "Another structure of this formula, one built by analogy with a form of MgSiAs₂, in space group I-42d, lies 5 meV per atom above the crystal, which counts as a tie, and its volume is about 2% larger.", "No moments survive from a start with parallel spins.", "The band gap is direct, at Γ. The valence bands are as high at a point near k = (0.21, 0.19, −0.03), to within 0.01 eV. Here k is in the reciprocal axes of the conventional cell."]}, "run_times": {"relaxation_and_ground_state": ["The learned potential PET-MAD, first guess at the structure, which DFT may not use (32 atoms): 15 s on 4 vCPUs (AMD EPYC).", "r²SCAN single point, 2 runs (32 atoms): 20 s (16 k-points, spin-polarised) and 26 s (50 k-points) on 16 vCPUs (Intel Xeon).", "r²SCAN relaxation (32 atoms, 16 k-points, 6 steps): 36 s on 16 vCPUs (Intel Xeon).", "r²SCAN single point with band energies, 4 runs (32 atoms, 16 k-points): from 23 s (bands at 12 k-points) to 71 s (bands at 51 k-points) on 16 vCPUs (Intel Xeon), summing to 2.7 min.", "Together these used 67 vCPU-minutes."]}}